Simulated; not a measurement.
{"formula": "V2SiO7", "space_group": "Pa-3", "property": "band gap under pressure", "method": {"name": "r²SCAN, from cells of slightly less and more volume with the shape and atoms relaxed, at 0 K", "program": "dft", "known_error": "In our tests of r²SCAN on nine mostly stiff crystals without moments, the gap's dE/d ln V was on average 1.0 eV from the measured one and its dE/dP 7 meV per GPa, though a soft crystal's error per GPa can be many times that."}, "notes": ["The remaining notes are on the crystal's structure and ground state.", "In our tests on thirteen oxides of pentavalent V, the gap in r²SCAN was from 13% narrower than the measured one to 30% wider, and more often wider."], "caution": "Some of these results are doubtful; see the notes after them.", "values": {"gap_slope_with_pressure_meV_per_GPa": -3.1, "gap_slope_with_log_volume_eV": 0.21, "least_direct_gap_slope_with_log_volume_eV": 0.21, "hydrostatic_bulk_modulus_GPa": 69.6}, "structure": {"cell": {"a": 8.146}, "sites": [["V", "8c", 0.3754, 0.3754, 0.3754], ["Si", "4a", 0, 0, 0], ["O", "4b", 0.5, 0.5, 0.5], ["O", "24d", 0.0635, 0.679, 0.3964]], "relaxed_in": "r²SCAN", "starting_structure": "a calculated one from the Materials Project"}, "ground_state": {"method": "r²SCAN", "program": "dft", "energy_above_hull_meV_per_atom": 57, "band_gap_eV": 2.8, "magnetic_order": "none"}, "notes_on_the_results": {"notes": ["With 2% less and more volume (steps of 0.02 in ln V), and the shape and atoms relaxed, the pressure changes by +1.25 and −1.54 GPa, which is a bulk modulus of 69.6 GPa.", "The r²SCAN gap changes by −7 meV when squeezed and by +1 meV when stretched, so dE/d ln V is 0.21 eV and dE/dP is −3.1 meV per GPa. The two sides differ, so that slope is rough.", "The gap stays direct, so the least direct gap has nearly the same slope.", "A slope of under 1 eV in the volume is within the method's error, so even its sign is unsure."]}, "run_times": {"this_property": ["r²SCAN relaxation in a fixed cell, 3 runs (40 atoms, 5×5×5 k-mesh): from 10 s (1 step) to 31 s (4 steps) on 16 vCPUs (AMD EPYC), summing to 59 s.", "r²SCAN single point with band energies, 2 runs (40 atoms, 3×3×3 k-mesh, bands at 6 k-points): 14 to 30 s each on 4 vCPUs (AMD EPYC).", "r²SCAN single point with band energies (40 atoms, 3×3×3 k-mesh, bands at 6 k-points): 9 s on 16 vCPUs (AMD EPYC).", "Together these used 21 vCPU-minutes."]}}